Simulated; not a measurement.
{"formula": "Ho2CoGa8", "space_group": "P4/mmm", "property": "relaxed structure and formation energy", "method": {"name": "r²SCAN", "program": "our DFT code", "known_error": "On compounds of trivalent lanthanides with 4f in the core in our tests, it missed measured volumes by 1.5% and five formation enthalpies by 0.1 eV per atom on average. Its competing phases and elements may have used one too. Put on one zero, their energies agreed within 0.13 meV per atom in nine of ten, but about one magnetic run in fifty ended in another state."}, "notes": ["A learned potential took the relaxation's first steps, and DFT finished it. No distortion of lower symmetry was looked for, except any that an order of spins or orbitals brings, so the crystal may be unstable against one.", "The hull is built from a list of measured and predicted phases of these elements, in the same method. Most of those were relaxed by a learned potential and then loosely by DFT, which in a few left the potential's cell as it was.", "The states at the Fermi level are averaged over about 0.1 eV.", "A label such as Ga1 counts that element's sites, in the structure's order.", "Our list of phases has no other structure of this formula, so none was compared.", "Ho is calculated as trivalent, with its 4f electrons held in the core, so their moment and levels are left out. Its PAW file is pslibrary's, regenerated with an added f projector that was set by agreement with VASP.", "Holding 4f in the core leaves false steps in formation energy from one lanthanide to the next. The energy above the hull mostly cancels these steps. r²SCAN puts the magnetic metals Cr, Fe and Co too low in energy beside many of their compounds, so one that has been made can seem unstable, most of all where that element is among its competing phases. In our tests, the formation energies of CoSb, Co₂P, Zr₂Co, HfCo₂, FeGe, FeSi and Cr₃Si lay about 0.1 to 0.2 eV per atom above measured ones, but those of Pt's alloys with Cr or Fe (CrPt₃, FePt, FePt₃ and Fe₃Pt) lay about as far below. A frozen 4f shell overstates the lanthanides' contraction. In our r²SCAN tests against measured cells, insulators' volumes were typically 2% too large with Pr or Nd and 1 to 2% too small with Dy to Tm, against 0.5% too large with Y, La or Lu."], "values": {"formation_energy_eV_per_atom": -0.494, "energy_above_hull_meV_per_atom": 9, "band_gap_eV": 0.0, "states_at_fermi_level_per_eV_per_atom": 0.32, "unenhanced_sommerfeld_coefficient_mJ_per_K2_per_mol_of_atoms": 0.76, "density_g_per_cm3": 8.19, "volume_Å3_per_atom": 17.44, "magnetic_order_without_4f_moments": "none", "dimensions_of_bonding": 3, "is_polar": false, "nearest_neighbours_Å": {"Co–Ga": 2.45, "Ga–Ga": 2.54, "Ho–Ga": 2.95}, "neighbours": {"Ho": "12 Ga (4 at 2.95, 4 at 2.96 and 4 at 2.98 Å)", "Co": "8 Ga at 2.45 Å [cube]", "Ga1": "8 Ga (4 at 2.96 and 4 at 3.01 Å) and 4 Ho at 2.98 Å [cuboctahedron]", "Ga2": "8 Ga (4 at 2.93 and 4 at 3.01 Å) and 4 Ho at 2.96 Å [cuboctahedron]", "Ga3": "2 Co at 2.45 Å, 7 Ga (1 at 2.54, 2 at 2.93 and 4 at 2.96 Å) and 2 Ho at 2.95 Å"}, "shortest_distances_of_other_pairs_Å": {"Ho–Co": 3.35}, "lowest_mixture_of_other_formulas": [{"formula": "Ho4Co3Ga16", "space_group": "P4/mmm", "share_of_atoms": 0.697, "formation_energy_eV_per_atom": -0.521, "structure_is_from": "the Materials Project"}, {"formula": "HoGa3", "space_group": "P6_3/mmc", "share_of_atoms": 0.162, "formation_energy_eV_per_atom": -0.575, "structure_is_from": "the Materials Project"}, {"formula": "HoGa6", "space_group": "P4/nbm", "share_of_atoms": 0.141, "formation_energy_eV_per_atom": -0.336, "structure_is_from": "the Materials Project"}], "energy_above_that_mixture_meV_per_atom": 9}, "structure": {"cell": {"a": 4.185, "c": 10.955}, "sites": [["Ho", "2g", 0, 0, 0.306], ["Co", "1a", 0, 0, 0], ["Ga", "2e", 0, 0.5, 0.5], ["Ga", "2h", 0.5, 0.5, 0.3027], ["Ga", "4i", 0, 0.5, 0.1161]], "relaxed_in": "r²SCAN", "before_relaxation": {"source": "a calculated one from the Materials Project", "space_group": "P4/mmm", "cell": {"a": 4.178, "c": 10.999}, "sites": [["Ho", "2g", 0, 0, 0.3055], ["Co", "1a", 0, 0, 0], ["Ga", "2e", 0, 0.5, 0.5], ["Ga", "2h", 0.5, 0.5, 0.3058], ["Ga", "4i", 0, 0.5, 0.1156]]}}, "measured": ["The measured magnetic order of its Ho atoms is antiferromagnetic, by magnetic susceptibility, on a single crystal (Joshi et al., arXiv:0801.4518, 2008). The calculation holds the 4f electrons of Ho in the core, and so leaves out their moments.", "The measured direction of the moments of its Ho atoms is along c, by magnetisation measurements, on a single crystal (quoted by Joshi et al., arXiv:0903.1607, 2009). The calculation holds the 4f electrons of Ho in the core, and so leaves out their moments.", "The measured Weiss temperature is −12.9 K, a mean over directions, from the magnetic susceptibility, on a single crystal (Joshi et al., arXiv:0801.4518, 2008). The calculation holds the 4f electrons of Ho in the core, and so leaves out their moments.", "The measured Weiss temperature is −18.6 K, along a, with the field along a, from the magnetic susceptibility, on a single crystal (Joshi et al., arXiv:0801.4518, 2008). The calculation holds the 4f electrons of Ho in the core, and so leaves out their moments.", "The measured Weiss temperature is −1.5 K, along c, from the magnetic susceptibility, on a single crystal (Joshi et al., arXiv:0801.4518, 2008). The calculation holds the 4f electrons of Ho in the core, and so leaves out their moments.", "The measured effective moment of the f ion is 10.48 μB, along a, with the field along a, from the magnetic susceptibility, on a single crystal (Joshi et al., arXiv:0801.4518, 2008).", "The measured effective moment of the f ion is 10.6 μB, along c, from the magnetic susceptibility, on a single crystal (Joshi et al., arXiv:0801.4518, 2008).", "A real order can be non-collinear, or repeat over a longer distance than any of the few arrangements that are calculated."], "notes_on_the_results": {"notes": ["The formation energy is relative to hcp Ho (taken without spin, though weak 5d moments would lower it by about 20 meV per atom), ferromagnetic fcc Co (lower in r²SCAN than its usual form) and α-Ga.", "The relaxed crystal is itself among the listed phases, one from the Materials Project, and the Materials Project or the COD lists a sample in its space group.", "No lower state came from starting with parallel or opposed spins."]}, "run_times": {"relaxation_and_ground_state": ["The learned potential PET-OMat, first guess at the structure, which DFT may not use (11 atoms): 10 s on 4 vCPUs (AMD EPYC).", "Our DFT code, r²SCAN single point, 7 runs (11 atoms): from 8 s (256 k-points, light settings) to 19 s (432 k-points) on 4 vCPUs (AMD EPYC), summing to 1.7 min.", "Our DFT code, r²SCAN single point, 3 runs (22 atoms, spin-polarised, light settings): from 12 s (100 k-points) to 21 s (128 k-points) on 16 vCPUs (AMD EPYC), summing to 51 s.", "Our DFT code, r²SCAN relaxation (11 atoms, 196 k-points, 5 steps): 11 s on 16 vCPUs (AMD EPYC).", "Our DFT code, r²SCAN single point with band energies (11 atoms, 256 k-points, bands at 115 k-points): 12 s on 16 vCPUs (AMD EPYC).", "Together these used 27 vCPU-minutes."]}}